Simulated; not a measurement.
{"formula": "Sc3Zr2Zn", "space_group": "P4/mmm", "property": "magnetic ordering temperature, exchange couplings and magnons", "method": {"name": "r²SCAN linear response, with a classical Monte Carlo", "program": "The DFT code and UppASD 6.0.2"}, "notes": ["The spins are turned slightly, with all the electrons free to relax, and the energy is mapped on E = −Σ J e·e over pairs of unit vectors, so a positive J favours parallel spins.", "The Curie–Weiss temperature is much rougher than an ordering temperature, and can have the wrong sign where couplings compete.", "A coupling's neighbours are the number of such pairs that an atom of its first site has, on average."], "caution": "Some of these results are doubtful; see the notes after them.", "values": {"neel_temperature_K": 143, "mean_field_temperature_K": 179, "curie_weiss_temperature_K": -54, "model_keeps_the_order": true, "magnon_bandwidth_meV": 221, "fastest_magnon_speed_km_per_s": 78, "slowest_magnon_speed_km_per_s": 50, "mean_spins_with_what_they_induce_μB": {"Zr": 0.51}, "chief_couplings": [{"pair": "Zr–Zr", "distance_Å": 3.23, "neighbours": 4, "spins": "opposed", "J_meV": -6.61}, {"pair": "Zr–Zr", "distance_Å": 4.56, "neighbours": 4, "spins": "parallel", "J_meV": 0.23}, {"pair": "Zr–Zr", "distance_Å": 4.61, "neighbours": 1, "spins": "opposed", "J_meV": -1.55}, {"pair": "Zr–Zr", "distance_Å": 5.63, "neighbours": 4, "spins": "parallel", "J_meV": 0.89}, {"pair": "Zr–Zr", "distance_Å": 6.45, "neighbours": 4, "spins": "parallel", "J_meV": 2.63}, {"pair": "Zr–Zr", "distance_Å": 7.22, "neighbours": 8, "spins": "opposed", "J_meV": 0.36}, {"pair": "Zr–Zr", "distance_Å": 8.7, "neighbours": 4, "spins": "opposed", "J_meV": -0.26}, {"pair": "Zr–Zr", "distance_Å": 9.68, "neighbours": 4, "spins": "opposed", "J_meV": -0.65}]}, "structure": {"cell": {"a": 3.227, "c": 12.688}, "sites": [["Sc", "1a", 0, 0, 0], ["Sc", "2g", 0, 0, 0.3583], ["Zr", "2h", 0.5, 0.5, 0.1816], ["Zn", "1d", 0.5, 0.5, 0.5]], "relaxed_in": "r²SCAN", "starting_structure": "a calculated one from the Alexandria database"}, "ground_state": {"method": "r²SCAN", "program": "dft", "energy_above_hull_meV_per_atom": 45, "magnetic_order": "antiferromagnetic"}, "notes_on_the_results": {"notes": ["The state that began with all its spins parallel has lost its moments, and lies 5.1 meV per spin above this order in r²SCAN, which is far less than parallel spins do in the model. So its spins don't follow the model, and none of these values can be relied on.", "In this calculation it is a metal.", "All of one atom's couplings add up to: Zr +46.2 meV. In such a sum each counts as positive where it favours this order. The model fades them out between 12 and 24 Å, and each sum is of the faded ones, though the chief couplings are given whole. In the model, parallel spins lie 30 meV per spin above this order, with the structure held.", "In the model this order is stable against every small turn, so no spiral, canting or other order lies lower.", "In one direction its order has next to no stiffness, since its layers or chains are hardly coupled or since couplings cancel, and a lone layer or chain of such spins never quite orders. So the Monte Carlo's figure is only an estimate: the temperature at which the order spreads across the finite sample that was simulated, or across one of its layers. Whether and where the real crystal orders would depend on its anisotropy and on quantum fluctuations, which are left out.", "The magnons are from linear spin-wave theory without anisotropy. The higher magnons would be broadened by the electrons' spin flips. The model holds these small moments at a fixed size, so its magnons may be far off.", "The response is on a k-mesh of 392 points, with a smearing of 0.1 eV.", "Moments this small change their size as they turn, which the model leaves out, so the temperatures may be wrong by a factor of two or more.", "A metal's distant couplings converge slowly. In our test on 142 metals of up to 16 atoms, by the force theorem, a k-mesh 1.5 times as fine, with the couplings faded out by 36 Å, changed the mean-field temperature by a median 1%. It changed those stiffnesses and magnon speeds that we would give as values by a median 3%, and one in ten by over 14%, and it reversed the order's stability against small turns in 9 of the metals.", "The remaining notes are on the crystal's structure and ground state.", "Only some starts reach its moments, and DFT often gives such a metal moments that the real one lacks, so this one's may not be real."]}, "run_times": {"this_property": ["r²SCAN single point (12 atoms, 72 k-points, spin-polarised, light settings): 19 s on 4 vCPUs (AMD EPYC).", "r²SCAN single point with exchange couplings (12 atoms, 392 k-points, spin-polarised): 24 min on 16 vCPUs (Intel Xeon).", "UppASD, classical Heisenberg Monte Carlo temperature scan with the model's ground state and spin waves (4 spins and 1,756 couplings per cell, supercells of some thousands of spins): 8.6 min on 2 vCPUs (AMD EPYC).", "Together these used 6.7 vCPU-hours."]}}